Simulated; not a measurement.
{"formula": "Y4Zn2S", "space_group": "C2/m", "property": "plasma frequency and Fermi velocity", "method": {"name": "r²SCAN", "program": "The DFT code and BoltzTraP2 26.3.1", "known_error": "In our tests on 28 metals, its plasma frequencies missed the measured ones by 13% in the median and were mostly too high, most of all in the magnets Fe and FeSn, at 1.7 and 2.6 times the measured."}, "notes": ["BoltzTraP2 interpolated the bands from 850 irreducible k-points. The sums over the Fermi surface are at 300 K, without spin–orbit coupling. The plasma frequency is Drude's, unscreened. All electrons are taken to have one mean free path λ, which isn't calculated. Correlations that make electrons heavier are left out.", "These are the figures of the magnetic order that is given, and can change much with that order."], "caution": "The crystal's structure or ground state is in some doubt; see the notes after the results.", "structure": {"cell": {"a": 12.661, "b": 3.89, "c": 8.637, "beta": 125.46}, "sites": [["Y", "4i", 0.0883, 0, 0.376], ["Y", "4i", 0.326, 0, 0.9132], ["Zn", "4i", 0.3866, 0, 0.3275], ["S", "2a", 0, 0, 0]], "relaxed_in": "r²SCAN", "starting_structure": "a calculated one from the Alexandria database"}, "values": {"plasma_frequency_eV": 2.2, "rms_fermi_velocity_1e5_m_per_s": 3.12, "resistivity_times_mean_free_path_1e-16_ohm_m2": 35.6, "lowest_plasma_frequency_eV": 1.0, "highest_plasma_frequency_eV": 3.44, "resistivity_times_mean_free_path_along_best_axis_1e-16_ohm_m2": 15.5, "resistivity_times_mean_free_path_along_worst_axis_1e-16_ohm_m2": 141}, "ground_state": {"method": "r²SCAN", "program": "dft", "energy_above_hull_meV_per_atom": 24, "magnetic_order": "antiferromagnetic"}, "notes_on_the_results": {"notes": ["The plasma frequency is 3.44 eV along b, 1.28 at 7° from the normal to the ab plane and 1.00 at 7° from a, with a root mean square of 2.20. On their own k-mesh, these sums have 0.47 states per eV and atom at the Fermi level.", "The resistivity times λ is 15.5 × 10⁻¹⁶ Ω m² along b, 80.1 at 2° from the normal to the ab plane and 141 at 2° from a, with a harmonic mean of 35.6.", "The remaining notes are on the crystal's structure and ground state.", "DFT often gives a metal weak moments that the real one lacks, so this one's may not be real."]}, "run_times": {"this_property": ["r²SCAN single point with band energies, 5 runs (7 atoms, 540 k-points, spin-polarised): from 38 s (bands at 128 k-points) to 69 s (bands at 850 k-points) on 16 vCPUs (AMD EPYC), summing to 4.7 min.", "BoltzTraP2, band interpolation and Boltzmann transport, 3 runs (7 atoms, 12 bands): from 5 s (128 irreducible k-points) to 7 s (850 irreducible k-points) on 4 vCPUs (AMD EPYC), summing to 17 s.", "Together these used 76 vCPU-minutes."]}}